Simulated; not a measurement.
{"material": "amorphous SiO₂/largely crystalline HfO₂ with an oxide layer of 75% Gd and 25% Th", "family": "dipole layers between amorphous silica and largely crystalline hafnia", "design": {"dopant": "Gd", "codopant": "Th", "share": 25}, "added_cations_1e14_per_cm2": {"Gd": 5.44, "Th": 1.81}, "method": "Learned potentials made this structure. NEP89 quenched the two films, and PET-MAD relaxed them, and then, with every mass set to 25 u, melted the middle of the stack at 5000 K, held it at 3200 K for 4.5 ps, cooled it to 1400 K in 9 ps and then to 100 K, and relaxed it. r²SCAN in VASP at 420 eV (PAW, Γ point, dipole correction) then relaxed it for up to 12 steps, towards 0.12 eV/Å. Atoms tagged 0 stayed where the potentials put them, and those tagged 2 moved as one body. A threshold shift is the vacuum step of a blank, which is the same stack with a layer of HfO₂, less this stack's. The learned potential is poor for open 4f shells, so it melted Y in place of Gd, and only the DFT relaxation tells the two apart. There Gd is trivalent, with its 4f electrons held in the core, so their levels are left out of the gap. Our DFT code has no PAW file of Eu, Gd or Yb with 4f in the core, so VASP calculated these cells. The undoped ones are our DFT code's.", "check_against_measurements": "This method missed its check: for six elements, differences between mean shifts were 0.32 V off, where 0.25 was allowed and predicting no change gives 0.44. That supports a large change's direction, and not its size. The other quantities are unchecked. Measured with Gd alone, in other stacks: about −0.35 V from a cap of unknown dose, though +0.11 V without the gate's silicon overlayer (Caraveo-Frescas et al., Applied Physics Letters, 2012). No measured shift was compared for Th.", "limits": "There is no silicon channel, gate metal or fixed charge, and the layer was put at the interface by hand. The potentials have no explicit long-range electrostatics. PET-MAD's energies favour large dipoles more than r²SCAN's do, so it probably exaggerates differences between layers. The slab's free faces can set its gap. The melt's height is fixed by an assumed volume for each oxide, which the added thickness mostly repeats.", "note": "This is one small glass. Its step scatters from glass to glass by 0.6 to 1.2 V, depending on the layer, so only the mean of many is a prediction. A state's shares are of its weight inside VASP's PAW spheres, and another division would give other shares.", "zero_of_the_shifts": "The blank only adds HfO₂ to HfO₂, which should shift nothing, yet its vacuum step lies 0.26 ± 0.05 V from that of the stack with no layer, for an unknown cause. So the zero of these shifts is unsure by about that much, and those from the blank were mostly more negative than the measured ones.", "threshold_shift_of_all_cells_V": {"mean": -0.355, "standard_error": 0.073, "cells": 128, "mean_from_the_stack_with_no_layer": -0.09}, "r2SCAN": {"vacuum_step_hafnia_less_silica_eV": -3.383, "slab_gap_eV": 2.952, "highest_filled_state_shares": {"O": 0.96, "Si": 0.01, "Hf": 0.0, "Gd": 0.03, "Th": 0.0}, "lowest_empty_state_shares": {"O": 0.16, "Si": 0.0, "Hf": 0.82, "Gd": 0.02, "Th": 0.0}, "threshold_shift_V": 1.558, "largest_force_left_eV_per_angstrom": 0.172, "dopants": {"Gd": {"effective_coordination_number": 5.71, "oxygen_bond_angstrom": 2.306, "share_of_its_oxygens_on_Si": 0.57, "share_of_its_oxygens_on_Hf": 0.6}, "Th": {"effective_coordination_number": 5.3, "oxygen_bond_angstrom": 2.323, "share_of_its_oxygens_on_Si": 0.8, "share_of_its_oxygens_on_Hf": 0.1}}, "Si_O_Si_bridges": 36, "oxygens_on_one_Si": 24, "O_O_bonds": 0}, "structure_from_the_learned_potentials": {"cell_angstrom": [10.5, 10.5, 29.0], "elements": "O Si O O O O O O Si Si O O O Si O O O Si O O Si O O O Si Si O Si Si Si Si O O O O O O Si Si O Si O Si O O O O O Si Si O O O Si O O O Si O O Si O Si O O Si Si O O O O O Hf O O O Hf O O O O O O O O O Hf O Hf O O O O O O O Hf O O O O O Hf O Hf O O O Hf O Hf Hf Hf O O O Hf O Hf Hf O O O Hf Hf O Hf O Hf O O Hf O O O Hf O Hf Hf Hf O Hf O O O O O Gd O Gd Gd O Gd O Th Gd O O Th O O O Gd O O", "tags": "110000110001111101010001101100011000100010010101110001001001010101101000212111222211222212122122111221111212222212121111211221222122111112122111111111111111111111111", "positions_angstrom": [[5.237, 2.172, 14.382], [0.533, 1.396, 9.223], [7.84, 9.416, 5.587], [8.157, 5.403, 7.376], [1.144, 0.239, 5.834], [3.814, 4.537, 5.574], [6.777, 9.773, 11.693], [7.316, 0.928, 9.446], [5.002, 1.686, 6.109], [2.759, 5.348, 6.537], [5.724, 2.92, 5.363], [1.307, 1.09, 10.573], [4.952, 0.139, 9.864], [5.204, 9.88, 11.288], [9.229, 5.118, 9.696], [4.594, 8.362, 11.186], [7.448, 3.324, 8.885], [4.096, 1.09, 13.774], [1.737, 1.59, 7.956], [1.214, 4.132, 11.745], [8.158, 5.497, 5.749], [0.932, 2.723, 5.636], [3.029, 6.828, 5.955], [2.813, 2.073, 13.643], [2.852, 5.864, 18.81], [9.995, 9.21, 8.639], [9.979, 8.637, 10.142], [7.495, 5.962, 18.001], [6.322, 9.556, 6.153], [4.019, 7.942, 6.571], [8.679, 4.283, 8.427], [5.072, 5.892, 10.018], [3.32, 5.73, 17.277], [1.177, 5.092, 6.436], [6.14, 9.698, 7.771], [0.122, 8.522, 5.591], [4.073, 2.341, 20.201], [4.744, 5.787, 8.433], [5.435, 4.437, 5.818], [9.903, 0.354, 8.689], [4.532, 6.738, 11.335], [5.652, 0.36, 5.493], [0.051, 3.935, 6.214], [5.492, 6.323, 12.568], [9.838, 3.474, 7.608], [7.693, 2.803, 11.505], [8.956, 8.503, 7.627], [3.967, 0.033, 15.015], [1.856, 5.465, 12.49], [8.043, 2.258, 10.001], [4.578, 7.365, 8.008], [5.369, 8.294, 5.739], [9.338, 4.465, 5.26], [7.937, 9.92, 12.836], [8.583, 6.984, 5.349], [2.973, 9.179, 6.48], [8.37, 6.104, 16.709], [1.333, 9.26, 6.438], [5.412, 1.902, 7.654], [9.72, 2.414, 9.976], [9.041, 8.372, 6.005], [3.008, 6.267, 11.644], [1.845, 1.586, 6.336], [7.357, 5.013, 13.807], [5.596, 4.886, 7.38], [6.076, 6.0, 14.042], [5.931, 0.596, 8.648], [3.397, 1.702, 5.926], [2.032, 7.269, 18.93], [3.217, 5.222, 8.12], [0.969, 8.95, 7.994], [6.674, 5.241, 5.119], [6.546, 7.656, 23.454], [6.7, 2.31, 19.816], [0.002, 5.918, 23.828], [7.573, 2.261, 16.23], [1.7, 9.676, 15.106], [9.436, 0.681, 18.142], [2.444, 9.414, 23.875], [5.249, 9.405, 23.824], [2.763, 4.158, 22.051], [0.043, 4.17, 21.864], [7.528, 9.213, 16.544], [1.638, 0.024, 17.173], [2.445, 5.908, 23.869], [8.019, 0.66, 22.064], [6.545, 0.657, 23.451], [7.691, 9.41, 23.881], [0.08, 3.981, 19.573], [0.05, 0.661, 21.868], [2.093, 2.77, 16.641], [10.495, 2.421, 23.818], [2.769, 0.659, 22.06], [7.643, 4.482, 18.729], [5.3, 7.651, 21.866], [8.021, 7.664, 22.07], [5.562, 7.794, 19.721], [4.085, 0.545, 18.185], [0.276, 8.405, 14.944], [5.292, 4.156, 21.858], [2.439, 2.413, 23.87], [9.678, 3.111, 13.378], [8.128, 9.376, 18.426], [9.362, 9.406, 20.248], [5.516, 0.657, 19.747], [0.051, 7.675, 21.875], [6.829, 0.598, 18.104], [8.015, 4.165, 22.058], [3.883, 5.908, 22.341], [7.686, 2.41, 23.87], [9.133, 5.914, 22.354], [1.295, 4.162, 23.448], [4.62, 6.99, 16.385], [5.298, 0.652, 21.863], [4.111, 9.315, 20.177], [5.248, 5.901, 23.82], [0.457, 1.658, 16.806], [1.634, 9.94, 13.129], [0.141, 7.787, 19.634], [2.925, 9.275, 18.231], [5.244, 2.409, 23.817], [9.306, 0.197, 12.399], [3.009, 8.358, 16.3], [1.301, 7.664, 23.458], [1.296, 0.662, 23.452], [0.412, 0.929, 15.035], [3.884, 9.409, 22.346], [7.691, 5.907, 23.879], [9.129, 2.414, 22.344], [9.972, 5.871, 19.967], [0.001, 9.422, 23.839], [3.879, 2.41, 22.34], [9.389, 2.411, 20.214], [9.905, 3.288, 17.755], [2.031, 4.519, 19.183], [3.155, 2.344, 18.347], [4.838, 8.37, 17.949], [6.541, 4.158, 23.446], [0.125, 0.576, 19.848], [9.137, 9.414, 22.358], [2.77, 7.661, 22.063], [8.035, 2.392, 18.219], [1.273, 2.059, 19.202], [6.674, 9.451, 19.965], [9.787, 8.276, 17.95], [7.263, 0.293, 14.072], [2.336, 5.077, 13.958], [3.434, 3.733, 15.134], [0.481, 6.422, 12.458], [8.742, 7.808, 15.431], [0.819, 1.532, 12.649], [1.404, 9.557, 19.66], [0.051, 8.68, 12.217], [6.234, 7.345, 14.99], [7.604, 2.666, 13.905], [6.114, 0.366, 16.003], [4.925, 5.337, 15.024], [4.663, 3.352, 17.708], [9.561, 4.696, 11.747], [4.511, 0.327, 12.415], [7.539, 7.276, 19.072], [5.842, 6.039, 17.878], [5.548, 4.122, 19.542], [4.097, 6.02, 19.968], [8.474, 8.431, 13.256]]}, "structure_after_r2SCAN": {"cell_angstrom": [10.5, 10.5, 29.0], "elements": "O Si O O O O O O Si Si O O O Si O O O Si O O Si O O O Si Si O Si Si Si Si O O O O O O Si Si O Si O Si O O O O O Si Si O O O Si O O O Si O O Si O Si O O Si Si O O O O O Hf O O O Hf O O O O O O O O O Hf O Hf O O O O O O O Hf O O O O O Hf O Hf O O O Hf O Hf Hf Hf O O O Hf O Hf Hf O O O Hf Hf O Hf O Hf O O Hf O O O Hf O Hf Hf Hf O Hf O O O O O Gd O Gd Gd O Gd O Th Gd O O Th O O O Gd O O", "tags": "110000110001111101010001101100011000100010010101110001001001010101101000212111222211222212122122111221111212222212121111211221222122111112122111111111111111111111111", "positions_angstrom": [[5.378, 1.846, 14.288], [0.562, 1.373, 9.187], [7.84, 9.416, 5.587], [8.157, 5.403, 7.376], [1.144, 0.239, 5.834], [3.814, 4.537, 5.574], [6.932, 9.575, 11.491], [7.325, 0.916, 9.411], [5.002, 1.686, 6.109], [2.759, 5.348, 6.537], [5.724, 2.92, 5.363], [1.392, 1.009, 10.482], [4.978, 0.052, 9.818], [5.344, 9.711, 11.159], [9.25, 5.068, 9.718], [4.689, 8.214, 11.147], [7.448, 3.324, 8.885], [4.213, 0.839, 13.646], [1.737, 1.59, 7.956], [1.368, 3.925, 11.904], [8.158, 5.497, 5.749], [0.932, 2.723, 5.636], [3.029, 6.828, 5.955], [2.953, 1.845, 13.571], [3.029, 5.345, 18.423], [9.995, 9.21, 8.639], [9.984, 8.543, 10.085], [7.665, 5.395, 17.61], [6.322, 9.556, 6.153], [4.019, 7.942, 6.571], [8.679, 4.283, 8.427], [5.116, 5.785, 9.984], [3.526, 5.188, 16.899], [1.177, 5.092, 6.436], [6.14, 9.698, 7.771], [0.122, 8.522, 5.591], [4.231, 1.682, 19.744], [4.744, 5.787, 8.433], [5.435, 4.437, 5.818], [9.903, 0.354, 8.689], [4.561, 6.604, 11.278], [5.652, 0.36, 5.493], [0.051, 3.935, 6.214], [5.523, 6.043, 12.439], [9.838, 3.474, 7.608], [7.699, 2.708, 11.491], [8.956, 8.503, 7.627], [4.079, -0.294, 14.822], [1.993, 5.309, 12.546], [8.06, 2.229, 9.966], [4.578, 7.365, 8.008], [5.369, 8.294, 5.739], [9.338, 4.465, 5.26], [8.136, 9.732, 12.594], [8.583, 6.984, 5.349], [2.973, 9.179, 6.48], [8.467, 5.516, 16.274], [1.333, 9.26, 6.438], [5.412, 1.902, 7.654], [9.753, 2.376, 9.992], [9.041, 8.372, 6.005], [3.021, 6.187, 11.593], [1.845, 1.586, 6.336], [7.793, 5.141, 13.47], [5.596, 4.886, 7.38], [6.334, 5.8, 13.791], [5.935, 0.592, 8.619], [3.397, 1.702, 5.926], [2.245, 6.762, 18.515], [3.217, 5.222, 8.12], [0.969, 8.95, 7.994], [6.674, 5.241, 5.119], [6.765, 7.049, 23.007], [6.852, 1.756, 19.462], [0.222, 5.311, 23.38], [7.728, 1.822, 16.037], [1.966, 9.393, 14.801], [9.712, 0.143, 17.748], [2.664, 8.807, 23.428], [5.468, 8.798, 23.377], [2.982, 3.552, 21.604], [0.263, 3.563, 21.417], [7.864, 8.716, 16.147], [1.997, -0.199, 17.007], [2.664, 5.301, 23.421], [8.238, 0.053, 21.616], [6.764, 0.05, 23.004], [7.91, 8.803, 23.433], [0.3, 3.442, 19.226], [0.269, 0.054, 21.42], [2.194, 2.405, 16.404], [10.714, 1.814, 23.371], [2.988, 0.052, 21.612], [7.779, 3.924, 18.36], [5.519, 7.044, 21.418], [8.241, 7.057, 21.622], [5.813, 7.181, 19.291], [4.462, -0.101, 17.756], [0.567, 8.102, 14.641], [5.511, 3.549, 21.411], [2.658, 1.806, 23.422], [9.709, 2.861, 13.367], [8.381, 8.8, 18.024], [9.607, 8.834, 19.822], [5.773, 0.05, 19.346], [0.271, 7.068, 21.428], [7.154, 0.022, 17.806], [8.235, 3.558, 21.61], [4.102, 5.301, 21.894], [7.905, 1.803, 23.422], [9.353, 5.307, 21.906], [1.514, 3.555, 23.0], [4.757, 6.569, 16.029], [5.517, 0.045, 21.416], [4.334, 8.72, 19.772], [5.467, 5.294, 23.372], [0.599, 1.281, 16.505], [1.931, 9.718, 12.893], [0.363, 7.209, 19.217], [3.163, 8.748, 17.892], [5.463, 1.802, 23.369], [9.521, -0.025, 12.188], [3.172, 7.932, 16.004], [1.52, 7.057, 23.01], [1.515, 0.056, 23.005], [0.602, 0.505, 14.785], [4.104, 8.802, 21.899], [7.91, 5.3, 23.431], [9.348, 1.807, 21.897], [10.128, 5.322, 19.606], [0.22, 8.815, 23.391], [4.098, 1.803, 21.892], [9.576, 1.808, 19.814], [10.059, 2.829, 17.444], [2.152, 4.081, 18.847], [3.302, 1.562, 17.895], [5.063, 7.837, 17.568], [6.76, 3.551, 22.999], [0.391, 0.012, 19.412], [9.357, 8.807, 21.911], [2.989, 7.054, 21.615], [8.248, 1.844, 17.964], [1.489, 1.596, 18.937], [6.898, 8.834, 19.56], [10.044, 7.691, 17.532], [7.472, 0.142, 13.81], [2.683, 5.061, 13.975], [3.681, 3.459, 15.066], [0.572, 6.201, 12.539], [9.105, 7.267, 15.037], [0.929, 1.416, 12.533], [1.629, 8.984, 19.283], [0.279, 8.475, 12.048], [6.196, 7.164, 14.718], [7.61, 2.53, 13.834], [6.33, -0.146, 15.697], [5.48, 4.824, 14.818], [4.735, 2.692, 17.237], [9.647, 4.525, 11.744], [4.704, 0.144, 12.308], [7.789, 6.728, 18.645], [6.003, 5.536, 17.593], [5.629, 3.54, 19.044], [4.262, 5.477, 19.583], [8.634, 8.24, 13.059]]}, "run_times": ["melt and quench of 2 cells with the learned potential PET-MAD, 64 runs (165 atoms): 2,091 to 6,829 s each on 4 vCPUs (AMD EPYC, Intel Xeon).", "r²SCAN relaxation in VASP, 128 runs (165 atoms): 1,042 to 4,880 s each on 16 vCPUs (AMD EPYC, Intel Xeon).", "HSE06 single point in VASP, 4 runs (165 atoms): 1,781 to 2,546 s each on 16 vCPUs (AMD EPYC)."]}